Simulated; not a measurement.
{"formula": "TiVNi", "space_group": "P4/nmm", "property": "electric field gradients and quadrupole couplings", "method": {"name": "r²SCAN", "program": "our DFT code", "known_error": "In our tests on 74 crystals, none a known magnet or with a U, 83 quadrupole couplings lay typically 10% from the measured ones, but small ones can be far off, and in four salts with nearly degenerate d orbitals Fe's Mössbauer splittings were mostly 1.6 to 3 times too large."}, "notes": ["The gradients are for atoms at rest. Vzz is the tensor's principal value of largest size. A coupling is the size of eQVzz/h, for the isotope's tabulated quadrupole moment Q (Stone, IAEA, INDC(NDS)-0833, 2021).", "The gradient at Ni is less sure than the known error says. In our repeats of gradients over 0.3 × 10²¹ V/m² that passed our other checks, our DFT code's and VASP's sizes differed by over a quarter at 17 of 48 sites of Ni and 12 of 44 of Ir, against 4% of all others.", "The gradients are those of the magnetic state, whose order, uneven filling of the orbitals or slight distortion can give a site a gradient or an asymmetry that the structure's symmetry forbids. Where it makes a site's atoms differ, the largest is given. An NQR line leaves out the hyperfine field of that order, which would split it."], "caution": "Some of these results are doubtful; see the notes after them.", "values": {"sites": {"Ti": {"Vzz_1e21_V_per_m2": -0.99, "asymmetry": 0.22, "isotope": "49Ti", "quadrupole_coupling_size_MHz": 5.94, "highest_NQR_line_MHz": 1.27}, "V": {"Vzz_1e21_V_per_m2": 2.68, "asymmetry": 0.08, "Vzz_axis": "along c", "isotope": "51V", "quadrupole_coupling_size_MHz": 3.37, "highest_NQR_line_MHz": 0.723}, "Ni": {"Vzz_1e21_V_per_m2": -4.35, "asymmetry": 0.02, "isotope": "61Ni", "quadrupole_coupling_size_MHz": 17.1, "highest_NQR_line_MHz": 8.53}}}, "structure": {"origin_choice": 2, "cell": {"a": 3.092, "c": 8.417}, "sites": [["Ti", "2c", 0.25, 0.25, 0.227], ["V", "2c", 0.25, 0.25, 0.5708], ["Ni", "2c", 0.25, 0.25, 0.9162]], "relaxed_in": "r²SCAN", "starting_structure": "a calculated one from the Alexandria database"}, "ground_state": {"method": "r²SCAN", "program": "our DFT code", "energy_above_hull_meV_per_atom": 57, "magnetic_order": "antiferromagnetic"}, "notes_on_the_results": {"notes": ["By Löwdin's projections, V's d orbitals hold 4.04 electrons, and dxy + dx²−y² − (dxz + dyz)/2 − dz² is +0.10, with z along the axis of Vzz. These counts move charge from anions to cations, so they compare only between sites with like neighbours, and to about 0.03 electron. A positive imbalance makes Vzz more positive, but uneven p orbitals, which aren't counted, often outweigh it.", "At Ti and Ni, a coarser mesh of k-points may change the gradient by up to a quarter, or by 0.04 × 10²¹ V/m² where it is small.", "The remaining notes are on the crystal's structure and ground state.", "Only some starts reach its moments, and DFT often gives such a metal moments that the real one lacks, so this one's may not be real."]}, "run_times": {"this_property": ["Our DFT code, r²SCAN single point with electric field gradients, 2 runs (12 atoms, spin-polarised): 35 s (512 k-points) and 51 s (1,188 k-points) on 16 vCPUs (AMD EPYC).", "Our DFT code, r²SCAN single point (12 atoms, 512 k-points, spin-polarised): 36 s on 16 vCPUs (AMD EPYC).", "Together these used 33 vCPU-minutes."]}}